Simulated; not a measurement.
{"formula": "Cs2Hf2O5", "space_group": "C2/m", "property": "band gap", "method": {"name": "HSE06, without phonons or spin–orbit coupling, but for the values that name the coupling", "program": "dft", "known_error": "In our tests on crystals other than halides to which it gave 4 to 6 eV, HSE06 missed 14 measured band gaps by 0.4 eV on average, nearly always too narrow, and 28 edges of absorption by as much, either way."}, "notes": ["The change that spin–orbit coupling makes to the gap is from HSE06 made self-consistent with it."], "values": {"band_gap_eV": 5.41, "gap_type": "direct", "valence_top_at": "Γ", "conduction_bottom_at": "Γ", "least_direct_gap_eV": 5.41, "band_gap_with_spin_orbit_eV": 5.39, "least_direct_gap_with_spin_orbit_eV": 5.39}, "structure": {"cell": {"a": 12.278, "b": 3.982, "c": 7.591, "beta": 99.89}, "sites": [["Cs", "4i", 0.393, 0, 0.6336], ["Hf", "4i", 0.1449, 0, 0.9136], ["O", "2a", 0, 0, 0], ["O", "4i", 0.1206, 0, 0.664], ["O", "4i", 0.3194, 0, 0.0134]], "relaxed_in": "r²SCAN", "starting_structure": "a calculated one, made by putting other elements into a structure from the Materials Project or the Crystallography Open Database and relaxing it with the learned potential PET-OMat"}, "ground_state": {"method": "r²SCAN", "program": "dft", "energy_above_hull_meV_per_atom": 39, "band_gap_eV": 4.57, "band_gap_with_spin_orbit_eV": 4.55, "magnetic_order": "none"}, "run_times": {"this_property": ["HSE06 single point with band energies (9 atoms, 30 k-points, bands at 5 k-points): 6 s on 16 vCPUs (AMD EPYC).", "HSE06 single point (9 atoms, 30 k-points): 12 s on 16 vCPUs (Intel Xeon).", "HSE06+SOC single point (9 atoms, 30 k-points): 67 s on 16 vCPUs (Intel Xeon).", "Together these used 23 vCPU-minutes."]}}